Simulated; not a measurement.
{"formula": "AgBi2PtO6", "space_group": "R3", "property": "Bader charges", "method": {"name": "r²SCAN, with Bader's analysis of the density", "program": "our DFT code", "known_error": "In our tests on over 100 crystals, our DFT code's and VASP's mean charges of an element differed by 0.01 e in the median, and by about 0.3 e at most, in perchlorates, where our DFT code's match a calculation with all the electrons."}, "notes": ["Sites are numbered by element in the order of the structure's list, and are given only where an element's atoms differ by 0.05 e or more.", "A Bader charge is not an oxidation state: in a salt it's usually smaller, and in an alloy it also counts how the atoms share the space.", "Our own script averages the atoms' charges, and gives any maximum of the density on a bond between two like atoms of a non-metal or metalloid to those atoms.", "Electrons between the atoms, as in an electride, count as an atom's unless the density has a maximum there.", "The values leave out spin–orbit coupling."], "caution": "The crystal's structure or ground state is in some doubt; see the notes after the results.", "structure": {"cell": {"a": 5.749, "c": 15.096}, "sites": [["Ag", "3a", 0, 0, 0], ["Bi", "3a", 0, 0, 0.219], ["Bi", "3a", 0, 0, 0.7371], ["Pt", "3a", 0, 0, 0.5318], ["O", "9b", 0.05, 0.3497, 0.1285], ["O", "9b", 0.0668, 0.6719, 0.2823]], "relaxed_in": "r²SCAN", "starting_structure": "a calculated one from the Alexandria database"}, "values": {"mean_charges_e": {"Ag": 0.69, "Bi": 2.03, "Pt": 1.64, "O": -1.06}, "charges_of_unlike_sites_e": {"Bi1": 2.06, "Bi2": 2.0}, "mean_basin_volumes_Å3": {"Ag": 18.2, "Bi": 17.8, "Pt": 12.6, "O": 13.0}}, "ground_state": {"method": "r²SCAN", "program": "our DFT code", "energy_above_hull_meV_per_atom": 94, "magnetic_order": "none"}, "notes_on_the_results": {"notes": ["The remaining notes are on the crystal's structure and ground state.", "The crystal's relaxation moved far from the starting structure."]}, "run_times": {"this_property": ["Our DFT code, r²SCAN single point with Bader charges (10 atoms, 9×9×9 k-mesh): 15 s on 16 vCPUs (Intel Xeon)."]}}